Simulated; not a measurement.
{"reaction": "[Sr(H₂O)₉]²⁺ + C₃H₂O₄²⁻ ⇌ [Sr(C₃H₂O₄)(H₂O)₇] + 2 H₂O", "what": "Binding of C₃H₂O₄²⁻, to give Sr(II) with 1 × malonate, at a net charge of 0", "ligand": {"name": "malonate", "as_a_neutral_molecule": "C₃H₄O₄", "SMILES_without_its_movable_protons,_and_with_its_donors_numbered": "[O-:1]C(=[O:2])CC([O-:3])=[O:4]"}, "about": "An equilibrium in water at 25 °C and infinite dilution, of the sort that decides what wet etches, cleans and polishes dissolve and keep in solution. A complex here has one central atom, and is given in its lowest form found, with whatever number of bound waters that has. Ions and ligands are crossed to fill series, so many of these species would really precipitate, polymerise or react further, or form too slowly to be seen, and none of that is considered.", "series": ["Binding of C₃H₂O₄²⁻, to give M(II) with 1 × malonate, at a net charge of 0", "Binding of L, with a charge of −2, to give Sr(II) with 1 × L, at a net charge of 0", "Binding of C₃H₂O₄²⁻, to give Sr(II) with n × malonate, at a net charge of +2 − 2n"], "method": {"solvent": "There are two models of the water, both inside a continuum. The fuller one gives each solute 12 explicit outer waters, beyond any that are bound to its centre. The other has no outer waters. The continuum has no hydrogen bonds, and hydrates small or highly charged ions too weakly, so without outer waters a reaction that neutralises charge is often too favourable by many powers of ten.", "structures": "The learned potential OrbMol-v2, with a cheap continuum and corrections from DFT, searched the number of bound waters, the donors, the protons' places, the shape and the conformation. The lowest forms were then relaxed in B3LYP-D4 by PySCF, in C-PCM water with SMD's radii, with def2-SVP on H to F, def2-TZVP on heavier atoms (less the main groups' f functions), and diffuse functions on N, chalcogens and halogens. They were ranked by their free energy in ωB97M-V, the main method, less 8 kJ/mol for each bound water, which is our estimate of its gain from outer waters. The lowest was given outer waters, as were any close second and any likely form with one or two more bound waters, which may last only among outer ones. The lowest of those was then taken, by that method and the potential's vibrations, or by DFT's own where those were in doubt. It's used in every method. The model with no outer waters uses the form from which that cluster was begun, which needn't be its own lowest. Except under its clusters, a species is described below as it is with no outer waters.", "outer_waters": "The learned potential searched about 250 arrangements of the outer waters on that form, and B3LYP-D4 relaxed the whole of the likeliest cluster in which the solute keeps its protons and ligands. Its vibrations are from one-sided differences of DFT's forces, less the potential's estimate of their anharmonic error. A solute X has the chemical potential of X(H₂O)₁₂, less that of (H₂O)₁₂ at a twelfth of the liquid's concentration. One minimum so stands for the liquid's many arrangements. Bound waters may come off as it relaxes, which leaves more than 12 outer ones, and those further ones are subtracted at water's own chemical potential. The solute's conformation isn't searched again among the waters, so it may keep an inner hydrogen bond that they would really open. A free ligand, or an ion with only water's ligands, usually has the mean of two or three independent searches. Any CCSD(T) value with outer waters is ωB97M-V's, plus what CCSD(T) changes in the reaction without them, in which each proton is for this counted as H₃O⁺ less H₂O. There is none if a species has another form among the waters.", "free_energies": "All methods share the terms for nuclear motion: a rigid rotor with B3LYP-D4's unscaled harmonic vibrations, from differences of its forces, with Grimme's free-rotor entropy for modes under about 100 cm⁻¹. Small imaginary wavenumbers, which waters' nearly free turns often give, count as real. The terms include the spin's multiplicity and the symmetry number, which for a complex and its clusters is that of its donors on the nearest ideal polyhedron, halved if it's chiral and its ligand isn't. A linear complex has the whole molecule's, if that is larger. Other forms, conformers and orbital degeneracy aren't counted. Solutes are at 1 mol/L, and water is the pure liquid.", "energies": "Final energies are single points by PySCF, in the def2-TZVPD basis with density fitting, in SMD's continuum of water at 25 °C, with SMD18's radii for Br and I and at least 2 Å for each metal. Elements past Kr have def2's scalar-relativistic core potentials, and there is no other relativity, no spin–orbit coupling and no counterpoise correction. The second continuum is C-PCM, with 1.2 times the van der Waals radii (1.32 Å for H, and at least 2.4 Å for metals) and no surface tensions. The values in a vacuum are on the same structures. There most ions with two or more negative charges don't bind their last electrons, which only the basis holds in.", "water": "With outer waters, a water molecule's chemical potential is the step from (H₂O)₁₂ to (H₂O)₁₃, by the means of about 16 searches of each. Without them, it's that of one molecule in the continuum, at 55.34 mol/L.", "properties": "Charges, spins and Wiberg's bond orders are of ωB97M-V's orbitals in SMD, in intrinsic atomic orbitals that are built on the free atoms' Hartree–Fock orbitals. The frontier levels are that calculation's too, where the lowest empty one is often a diffuse state, and the dipole is about the centre of mass.", "tests": "Of 464 species that were searched again with twice the starts, 13 came out over 14 kJ/mol lower with outer waters, which is 2.5 powers of ten in a constant, and 13 as much higher. The largest fall was 25 kJ/mol. Of 925 searches of outer waters on ions that had several, 1 ended over 25 kJ/mol above their middle one, or the lower of two. Such a stray is left out, but wouldn't be noticed in a complex with a ligand, which nearly always has only one. In 189 reactions with no outer waters, ωB97M-V/def2-QZVPPD was 2.9 kJ/mol from the main method on average (4.2% of their free energies' mean size). In 189 reactions with no outer waters, ωB97M-V by Psi4 was 0.9 kJ/mol from the main method on average (1.3% of their free energies' mean size).", "runs": "The runs below include those on rival forms, whose warnings needn't apply to the forms that are used."}, "results": [{"model": "with 12 outer waters", "equation": "[Sr(H₂O)₉]²⁺ + C₃H₂O₄²⁻ ⇌ [Sr(C₃H₂O₄)(H₂O)₇] + 2 H₂O", "known_error": "Against 553 binding constants that were measured, or follow from measured constants, ωB97M-V's values with 12 outer waters were 2.5 powers of ten off on average (50% of their mean size), with a mean error of +1.8. The other methods' average misses were: PBE0-D3(BJ) 3.3, r²SCAN-D4 2.9, CCSD(T) 2.5 (on 131). Between like-charged cases that differ only in the ion or the ligand, the 2741 changes were off by 67% of their measured mean size, and 92% of the 1754 of a power of ten or more had the right sign. Within one oxidation state, the 2708 changes were off by 67% of their measured mean size, and 92% of the 1736 of a power of ten or more had the right sign. The check of ωB97M-V, whose marks were 2 powers of ten, 50% and 85%, was missed. For the 172 with a ligand that we class, like this one, as binding by two donors, the mean error was +2.3, with a standard deviation of 1.8. For the 77 with this case's charges, the mean error was +2.1, with a standard deviation of 2.1. For the 11 with this ion, the mean error was +0.3, with a standard deviation of 3.9. For the 6 with this ligand, the mean error was +1.2, with a standard deviation of 2.1.", "scatter": "Independent searches of one solute's outer waters scatter by about 6 kJ/mol, which here is a standard deviation of about 1.4 in the value.", "log₁₀ K of binding": {"ωB97M-V": 2.5, "PBE0-D3(BJ)": 5.4, "r²SCAN-D4": 3.4}, "agreement": "The 3 methods agree in sign, and span 2.9, or 116% of ωB97M-V's value. They share the structures and the model of the water, whose errors aren't in that spread."}, {"model": "with no outer waters", "equation": "[Sr(H₂O)₉]²⁺ + C₃H₂O₄²⁻ ⇌ [Sr(C₃H₂O₄)(H₂O)₇] + 2 H₂O", "known_error": "Against 553 binding constants that were measured, or follow from measured constants, ωB97M-V's values with no outer waters were 9.3 powers of ten off on average (185% of their mean size), with a mean error of +9.3. The other methods' average misses were: PBE0-D3(BJ) 10.0, r²SCAN-D4 10.1, LC-ωPBE-D3(BJ) 10.4, CCSD(T) 9.1 (on 188). Between like-charged cases that differ only in the ion or the ligand, the 2741 changes were off by 121% of their measured mean size, and 93% of the 1754 of a power of ten or more had the right sign. Within one oxidation state, the 2708 changes were off by 120% of their measured mean size, and 93% of the 1736 of a power of ten or more had the right sign. The check of ωB97M-V, whose marks were 2 powers of ten, 50% and 85%, was missed. For the 172 with a ligand that we class, like this one, as binding by two donors, the mean error was +9.8, with a standard deviation of 4.6. For the 77 with this case's charges, the mean error was +10.2, with a standard deviation of 3.4. For the 11 with this ion, the mean error was +4.6, with a standard deviation of 4.9. For the 6 with this ligand, the mean error was +11.8, with a standard deviation of 3.9.", "log₁₀ K of binding": {"ωB97M-V": 6.3, "PBE0-D3(BJ)": 7.5, "r²SCAN-D4": 7.2, "LC-ωPBE-D3(BJ)": 6.6}, "agreement": "The 4 methods agree in sign, and span 1.2, or 19% of ωB97M-V's value. They share the structures and the model of the water, whose errors aren't in that spread.", "in_another_continuum": {"ωB97M-V in C-PCM": 10.9}}], "free_energy's_parts_kJ_per_mol": {"ωB97M-V energy in a vacuum": -1367.6, "ωB97M-V SMD solvation": 1312.3, "B3LYP-D4 nuclear motion, with spin and symmetry": 19.5, "total with no outer waters": -35.8, "ωB97M-V change to the model with outer waters": 21.8, "total with 12 outer waters": -14.0}, "species": [{"species": "[Sr(H₂O)₉]²⁺", "spin": "singlet", "coordination_number": 9, "shape": "tricapped trigonal prismatic", "bonds_to_the_centre": [{"donor": "H₂O", "B3LYP-D4_lengths_Å": [2.649, 2.651, 2.651, 2.652, 2.655, 2.657, 2.689, 2.695, 2.705], "ωB97M-V_bond_orders": [0.05, 0.05, 0.05, 0.05, 0.05, 0.05, 0.04, 0.04, 0.04]}], "ωB97M-V_charges_e": {"Sr": 1.78, "H₂O, on average": 0.02}, "most_positive_proton": {"on": "O", "ωB97M-V_charge_e": 0.421, "B3LYP-D4_bond_length_Å": 0.969}, "ωB97M-V_levels_eV": {"highest filled": -11.911, "lowest empty": 0.243}, "ωB97M-V_dipole_D": 2.16, "ωB97M-V_SMD_solvation_energy_kJ_per_mol": -810.6, "B3LYP-D4_zero_point_energy_kJ_per_mol": 547.8, "B3LYP-D4_symmetric_stretch_of_the_bonds_to_the_centre_cm⁻¹": 219, "symmetry_number": 6, "searched": {"relaxations by the learned potential": 264, "constitutions ranked by DFT": 10, "forms that DFT began to relax": 6}, "other_forms": [{"form": "[Sr(H₂O)₈]²⁺", "spin": "singlet", "shape": "square antiprismatic", "donors": {"H₂O": 8}, "free_energy_above_it_with_no_outer_waters_kJ_per_mol": {"ωB97M-V": 1.1, "PBE0-D3(BJ)": -2.7, "r²SCAN-D4": 2.9, "LC-ωPBE-D3(BJ)": -4.3}}, {"form": "[Sr(H₂O)₇]²⁺", "spin": "singlet", "shape": "capped trigonal prismatic", "donors": {"H₂O": 7}, "free_energy_above_it_with_no_outer_waters_kJ_per_mol": {"ωB97M-V": 0.8, "PBE0-D3(BJ)": -6.0, "r²SCAN-D4": 3.9, "LC-ωPBE-D3(BJ)": -8.9}}], "forms_compared_with_outer_waters": {"about": "Each is from its own search, and as DFT left it. Their free energies are by ωB97M-V and the learned potential's vibrations, and are unsure by about 10 kJ/mol. ", "forms": [{"form": "[Sr(H₂O)₉]²⁺", "spin": "singlet", "shape": "capped square antiprismatic", "donors": {"H₂O": 9}, "free_energy_kJ_per_mol": 0}, {"form": "[Sr(H₂O)₇]²⁺", "spin": "singlet", "shape": "capped trigonal prismatic", "donors": {"H₂O": 7}, "free_energy_kJ_per_mol": 7}]}, "its_clusters_with_outer_waters": [{"hydrogen_bonds_given_to_the_outer_waters": 16, "hydrogen_bonds_taken_from_them": 8, "ωB97M-V_charge_on_them_e": 0.35, "B3LYP-D4_bonds_to_the_centre_Å": {"H₂O": [2.667, 2.672, 2.692, 2.709, 2.725, 2.726, 2.738, 2.742, 2.793]}, "ωB97M-V_chemical_potential_less_that_with_no_outer_waters_kJ_per_mol": 20.3}, {"hydrogen_bonds_given_to_the_outer_waters": 15, "hydrogen_bonds_taken_from_them": 6, "ωB97M-V_charge_on_them_e": 0.44, "B3LYP-D4_bonds_to_the_centre_Å": {"H₂O": [2.648, 2.669, 2.695, 2.701, 2.701, 2.717, 2.749, 2.789, 2.792]}, "ωB97M-V_chemical_potential_less_that_with_no_outer_waters_kJ_per_mol": 24.8}]}, {"species": "C₃H₂O₄²⁻", "spin": "singlet", "ωB97M-V_most_negative_donor's_charge_e": -0.79, "ωB97M-V_levels_eV": {"highest filled": -9.178, "lowest empty": 1.145}, "ωB97M-V_dipole_D": 4.65, "ωB97M-V_SMD_solvation_energy_kJ_per_mol": -908.0, "B3LYP-D4_zero_point_energy_kJ_per_mol": 134.9, "symmetry_number": 1, "searched": {"relaxations by the learned potential": 176, "constitutions ranked by DFT": 1, "forms that DFT began to relax": 2}, "its_clusters_with_outer_waters": [{"hydrogen_bonds_given_to_the_outer_waters": 0, "hydrogen_bonds_taken_from_them": 9, "ωB97M-V_charge_on_them_e": -0.65, "ωB97M-V_chemical_potential_less_that_with_no_outer_waters_kJ_per_mol": -29.5}, {"hydrogen_bonds_given_to_the_outer_waters": 0, "hydrogen_bonds_taken_from_them": 9, "ωB97M-V_charge_on_them_e": -0.65, "ωB97M-V_chemical_potential_less_that_with_no_outer_waters_kJ_per_mol": -34.2}, {"hydrogen_bonds_given_to_the_outer_waters": 0, "hydrogen_bonds_taken_from_them": 9, "ωB97M-V_charge_on_them_e": -0.63, "ωB97M-V_chemical_potential_less_that_with_no_outer_waters_kJ_per_mol": -34.3}]}, {"species": "[Sr(C₃H₂O₄)(H₂O)₇]", "spin": "singlet", "coordination_number": 8, "shape": "square antiprismatic", "bonds_to_the_centre": [{"donor": "carboxyl O of C₃H₂O₄", "B3LYP-D4_lengths_Å": [2.547], "ωB97M-V_bond_orders": [0.06]}, {"donor": "H₂O", "B3LYP-D4_lengths_Å": [2.625, 2.628, 2.633, 2.633, 2.642, 2.643, 2.663], "ωB97M-V_bond_orders": [0.05, 0.05, 0.05, 0.05, 0.05, 0.05, 0.05]}], "ωB97M-V_charges_e": {"Sr": 1.78, "C₃H₂O₄": -1.72, "H₂O, on average": -0.01}, "most_positive_proton": {"on": "O", "ωB97M-V_charge_e": 0.423, "B3LYP-D4_bond_length_Å": 0.97}, "ωB97M-V_levels_eV": {"highest filled": -9.622, "lowest empty": 0.386}, "ωB97M-V_dipole_D": 32.17, "ωB97M-V_SMD_solvation_energy_kJ_per_mol": -344.7, "B3LYP-D4_zero_point_energy_kJ_per_mol": 575.8, "symmetry_number": 1, "searched": {"relaxations by the learned potential": 660, "constitutions ranked by DFT": 79, "forms that DFT began to relax": 15}, "other_forms": [{"form": "[Sr(C₃H₂O₄)(H₂O)₆]", "spin": "singlet", "shape": "square antiprismatic", "donors": {"carboxyl O of C₃H₂O₄": 2, "H₂O": 6}, "free_energy_above_it_with_no_outer_waters_kJ_per_mol": {"ωB97M-V": -4.5, "PBE0-D3(BJ)": 2.2, "r²SCAN-D4": 1.9, "LC-ωPBE-D3(BJ)": -3.9}}, {"form": "[Sr(C₃H₂O₄)(H₂O)₆]", "spin": "singlet", "shape": "capped trigonal prismatic", "donors": {"carboxyl O of C₃H₂O₄": 1, "H₂O": 6}, "free_energy_above_it_with_no_outer_waters_kJ_per_mol": {"ωB97M-V": 4.6, "PBE0-D3(BJ)": 2.2, "r²SCAN-D4": 6.2, "LC-ωPBE-D3(BJ)": 0.2}}], "B3LYP-D4_harmonic_wavenumbers_cm⁻¹": "4i 18 30 50 52 59 63 69 74 77 80 89 90 92 97 104 116 122 144 155 161 163 176 178 182 191 192 207 211 216 220 225 227 231 235 260 294 305 345 347 360 366 408 462 464 481 512 577 652 690 700 825 855 879 938 971 976 1159 1273 1357 1412 1460 1558 1570 1576 1578 1578 1580 1593 1601 1616 3066 3142 3189 3348 3414 3768 3768 3770 3770 3820 3821 3823 3845 3846 3848 3849", "B3LYP-D4_atoms_Å": "Sr 0.000 0.000 0.000; O -0.720 -1.101 -2.181; C -1.452 -0.584 -3.075; O -1.214 0.533 -3.618; C -2.717 -1.328 -3.490; C -3.944 -0.917 -2.654; O -5.048 -0.830 -3.236; O -3.776 -0.714 -1.406; H -2.934 -1.156 -4.551; H -2.573 -2.408 -3.327; O 2.539 0.574 0.395; O 1.279 -2.293 -0.115; O -2.010 -1.689 0.447; O -2.237 1.331 -0.456; O 0.288 -0.641 2.529; O 0.697 1.559 -2.016; O 0.047 2.288 1.302; H -2.502 -1.667 1.280; H 3.110 0.725 -0.375; H -2.892 0.688 -0.820; H 0.608 2.520 -1.935; H 0.056 -0.018 3.236; H 0.731 2.489 1.960; H 1.943 -2.559 0.539; H -2.690 1.773 0.278; H -0.757 2.712 1.638; H 0.020 -1.510 2.865; H 0.787 -3.104 -0.316; H -2.670 -1.450 -0.251; H 3.080 0.049 1.005; H 0.026 1.280 -2.700", "forms_compared_with_outer_waters": {"about": "Each is from its own search, and as DFT left it. Their free energies are by ωB97M-V and B3LYP-D4's vibrations, since the learned potential's were in doubt here.", "forms": [{"form": "[Sr(C₃H₂O₄)(H₂O)₇]", "spin": "singlet", "shape": "dodecahedral", "donors": {"carboxyl O of C₃H₂O₄": 1, "H₂O": 7}, "free_energy_kJ_per_mol": 0}, {"form": "[Sr(C₃H₂O₄)(H₂O)₆]", "spin": "singlet", "shape": "square antiprismatic", "donors": {"carboxyl O of C₃H₂O₄": 2, "H₂O": 6}, "free_energy_kJ_per_mol": 12}]}, "its_clusters_with_outer_waters": [{"hydrogen_bonds_given_to_the_outer_waters": 10, "hydrogen_bonds_taken_from_them": 8, "ωB97M-V_charge_on_them_e": 0.05, "B3LYP-D4_bonds_to_the_centre_Å": {"carboxyl O of C₃H₂O₄": [2.541], "H₂O": [2.592, 2.642, 2.655, 2.68, 2.688, 2.711, 2.715]}, "ωB97M-V_chemical_potential_less_that_with_no_outer_waters_kJ_per_mol": -6.4}], "the_first_cluster's_B3LYP-D4_atoms_Å": "Sr 0.000 0.000 0.000; O -0.852 -0.868 -2.230; C -1.437 -0.192 -3.125; O -0.902 0.758 -3.759; C -2.886 -0.555 -3.470; C -3.592 -1.272 -2.329; O -3.878 -2.494 -2.452; O -3.843 -0.595 -1.281; H -3.432 0.366 -3.720; H -2.865 -1.193 -4.367; O 2.541 0.524 0.786; O 1.369 -2.258 -0.099; O -1.905 -1.826 0.465; O -2.224 1.318 -0.185; O -0.039 -0.504 2.640; O 0.931 1.571 -1.928; O 0.515 2.361 1.237; H -2.139 -1.967 1.412; H 3.084 0.546 -0.039; H -2.870 0.728 -0.643; H 0.778 2.521 -1.718; H -0.206 0.336 3.123; H 1.433 2.065 1.385; H 1.812 -2.349 0.773; H -2.638 1.532 0.681; H 0.089 2.390 2.126; H -0.780 -1.091 2.911; H 0.763 -3.030 -0.198; H -2.715 -1.512 0.019; H 2.866 -0.219 1.327; H 0.348 1.351 -2.700; O -4.546 -0.539 2.950; H -5.256 -0.516 3.610; H -4.951 -0.920 2.116; O 3.554 0.674 -1.765; H 3.463 -0.278 -2.003; H 2.668 1.055 -1.966; O -0.855 1.987 3.560; H -0.852 2.464 4.403; H -1.792 1.974 3.239; O 3.062 -2.014 -2.247; H 2.484 -2.173 -1.462; H 3.818 -2.609 -2.130; O 0.381 4.077 -0.883; H 1.100 4.725 -0.856; H 0.424 3.603 -0.018; O -2.299 -2.015 3.167; H -2.434 -2.874 3.591; H -3.157 -1.523 3.237; O -4.548 -3.975 -0.253; H -5.169 -4.652 -0.560; H -4.317 -3.452 -1.065; O 2.391 -1.792 2.444; H 1.545 -1.378 2.738; H 2.707 -2.329 3.184; O -0.684 -4.026 -0.529; H -1.250 -3.300 -0.161; H -0.838 -4.793 0.042; O -1.821 -4.268 -3.114; H -2.561 -3.632 -3.005; H -1.378 -4.246 -2.239; O -5.513 -1.518 0.668; H -4.964 -1.117 -0.053; H -5.322 -2.475 0.549; O -3.279 1.792 2.357; H -3.796 0.981 2.603; H -3.901 2.532 2.430"}], "run_times": ["a search by a learned potential (OrbMol-v2, with a cheap continuum), with single points by B3LYP-D4 in C-PCM water in PySCF, 3 runs (3 to 28 atoms): 18 to 213 s each on 8 vCPUs (AMD EPYC, Intel Xeon).", "relaxation of the likeliest forms by B3LYP-D4 in C-PCM water, in PySCF (28 atoms): 1,068 s on 8 vCPUs (AMD EPYC).", "a search by a learned potential (OrbMol-v2, with a cheap continuum), with single points and forces by B3LYP-D4 in C-PCM water in PySCF (28 atoms): 364 s on 8 vCPUs (AMD EPYC).", "relaxation of the likeliest forms by B3LYP-D4 in C-PCM water, in PySCF, 2 runs (3 to 9 atoms): 17 to 71 s each on 4 vCPUs (AMD EPYC).", "vibrations by B3LYP-D4 in C-PCM water, in PySCF, 2 runs (3 to 9 atoms): 5 to 139 s each on 4 vCPUs (AMD EPYC).", "def2-TZVPD single points in PySCF, in four functionals in SMD water, and in ωB97M-V also in C-PCM and a vacuum, 10 runs (3 to 28 atoms): 11 to 1,307 s each on 4 vCPUs (AMD EPYC, Intel Xeon).", "vibrations by B3LYP-D4 in C-PCM water, in PySCF, 6 runs (22 to 31 atoms): 413 to 1,483 s each on 16 vCPUs (AMD EPYC, Intel Xeon).", "a search of outer waters by a learned potential (OrbMol-v2, with a cheap continuum), 9 runs (45 to 67 atoms): 874 to 1,968 s each on 32 vCPUs (AMD EPYC).", "relaxation with outer waters by B3LYP-D4 in C-PCM water, in PySCF, 7 runs (45 to 64 atoms): 671 to 1,092 s each on 16 vCPUs (AMD EPYC, Intel Xeon).", "def2-TZVPD single points in PySCF, in three functionals in SMD water, 4 runs (64 to 67 atoms): 872 to 1,485 s each on 32 vCPUs (AMD EPYC, Intel Xeon).", "def2-TZVPD single points in PySCF, in three functionals in SMD water, 5 runs (45 to 58 atoms): 601 to 1,082 s each on 16 vCPUs (AMD EPYC).", "vibrations with outer waters by B3LYP-D4 in C-PCM water, in PySCF, 17 runs (45 to 67 atoms): 1,426 to 3,995 s each on 32 vCPUs (AMD EPYC, Intel Xeon).", "a search by a learned potential (OrbMol-v2, with a cheap continuum), with single points by B3LYP-D4 in C-PCM water in PySCF (31 atoms): 480 s on 16 vCPUs (Intel Xeon).", "relaxation of the likeliest forms by B3LYP-D4 in C-PCM water, in PySCF, 3 runs (28 to 31 atoms): 301 to 2,748 s each on 16 vCPUs (AMD EPYC, Intel Xeon).", "a search by a learned potential (OrbMol-v2, with a cheap continuum), with single points and forces by B3LYP-D4 in C-PCM water in PySCF, 2 runs (31 to 34 atoms): 1,095 to 1,107 s each on 16 vCPUs (AMD EPYC).", "def2-TZVPD single points in PySCF, in four functionals in SMD water, and in ωB97M-V also in C-PCM and a vacuum, 5 runs (28 to 31 atoms): 686 to 1,053 s each on 8 vCPUs (AMD EPYC, Intel Xeon).", "relaxation with outer waters by B3LYP-D4 in C-PCM water, in PySCF, 2 runs (64 to 67 atoms): 1,620 to 2,262 s each on 32 vCPUs (AMD EPYC)."]}